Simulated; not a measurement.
{"formula": "Cs2HgBrCl3", "space_group": "Immm", "property": "spin–orbit splittings at the band edges", "method": {"name": "r²SCAN with spin–orbit coupling", "program": "dft", "known_error": "In our tests on 11 semiconductors with no atom heavier than tellurium, r²SCAN's split-off energies were typically 5% under the measured ones (in Carrier and Wei, arXiv:cond-mat/0403409), while its gaps are usually too narrow, and its spin splittings have had only one test against measurement (Sakano et al., arXiv:1205.3005)."}, "notes": ["The bands, and so the gap, were made self-consistent with spin–orbit coupling, with no atom moved.", "The crystal has an inversion, which with time reversal keeps every level twofold, so no band's spins are split.", "Coordinates of k are in the reciprocal axes of the conventional cell.", "The remaining notes are on the crystal's structure and ground state.", "The gap of a halide in r²SCAN+rVV10 is typically 25 to 35% too narrow, by our tests."], "structure": {"cell": {"a": 5.377, "b": 5.48, "c": 16.886}, "sites": [["Cs", "4i", 0, 0, 0.358], ["Hg", "2a", 0, 0, 0], ["Br", "2d", 0.5, 0, 0.5], ["Cl", "2b", 0, 0.5, 0.5], ["Cl", "4i", 0, 0, 0.1563]], "relaxed_in": "r²SCAN+rVV10", "starting_structure": "a calculated one from the Alexandria database"}, "values": {"r²SCAN_gap_without_the_coupling_eV": 1.48, "r²SCAN_gap_with_the_coupling_eV": 1.44, "valence_top_at": "zone-boundary point k = (0.5, 0.5, 0)", "conduction_bottom_at": "Γ", "valence_spin_splitting_meV": 0, "valence_spin_splitting_coefficient_α_eV_Å": 0, "conduction_spin_splitting_meV": 0, "conduction_spin_splitting_coefficient_α_eV_Å": 0}, "ground_state": {"method": "r²SCAN+rVV10", "program": "dft", "energy_above_hull_meV_per_atom": 25, "magnetic_order": "none"}, "notes_on_the_results": {"notes": ["Without the coupling, neither edge is a threefold level that lies clear of the other bands, so no split-off energy is given."]}, "run_times": {"this_property": ["r²SCAN single point, 2 runs (7 atoms): 7 s (36 k-points) and 13 s (147 k-points) on 4 vCPUs (Intel Xeon).", "r²SCAN single point with band energies, 3 runs (7 atoms, 36 k-points): from 11 s (bands at 24 k-points) to 13 s (bands at 63 k-points) on 4 vCPUs (Intel Xeon), summing to 35 s.", "r²SCAN+SOC single point with band energies (7 atoms, 36 k-points, with a search for the band edges over many further k-points): 9 s on 16 vCPUs (Intel Xeon).", "Together these used 6.1 vCPU-minutes."]}}